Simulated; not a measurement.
{"formula": "MgTiO3", "space_group": "R-3", "property": "how the gap and the moments change with volume and pressure", "method": {"name": "a calculation under pressure, starting from the crystal as relaxed in RPBE", "program": "our DFT code", "run_in": "RPBE", "as_run": ["Our DFT code calculated the response to pressure, in RPBE."], "in_general": "The crystal is held at 2% less and more volume, or 1% if its gap is narrow, with its shape and atoms relaxed, in the ground state's own method and magnetic order. The gap is that method's own, and not a hybrid's. No slope counts where the two sides differ widely, as when another band edge or spin state takes over. Our DFT code or VASP gives each cell's forces, stress, moments and levels. Our DFT code relaxes the atoms, and our own scripts do so for VASP, whose stress they correct for its cutoff. They also choose the cells and take differences."}, "notes": ["Our DFT code calculated the response to pressure, in RPBE."], "values": {"gap's_slope_with_the_logarithm_of_the_volume_in_eV": -1.5, "gap's_slope_with_pressure_in_meV_per_GPa": 10.3, "least_direct_gap's_slope_with_the_logarithm_of_the_volume_in_eV": -1.54, "growth_of_the_moments_for_1%_more_volume_in_%": null, "bulk_modulus_under_hydrostatic_pressure_in_GPa": 145}, "structure": {"cell": {"a": 5.139, "c": 14.202}, "sites": [["Mg", "6c", 0, 0, 0.1452], ["Ti", "6c", 0, 0, 0.357], ["O", "18f", 0.0153, 0.3716, 0.9203]], "relaxed_in": "RPBE", "starting_structure": "a measured one from the Crystallography Open Database"}, "notes_on_the_results": {"notes": ["Under pressure: with 2% less and more volume (steps of 0.02 in ln V), and the shape and atoms relaxed, the pressure changes by +3.04 and −2.77 GPa, which is a bulk modulus of 145 GPa. Each 1% of volume changes a by 0.28% and c by 0.44%.", "The RPBE gap changes by +31 meV when squeezed and by −29 meV when stretched, so dE/d ln V is −1.50 eV and dE/dP is 10.3 meV per GPa.", "The least direct gap changes by +32 meV when squeezed and by −30 meV when stretched, so its dE/d ln V is −1.54 eV and its dE/dP is 10.6 meV per GPa."]}, "run_times": {"this_calculation": ["Our DFT code, RPBE relaxation in a fixed cell, 5 runs (10 atoms, 432 k-points): from 3 s (1 step) to 28 s (7 steps) on 16 vCPUs (Intel Xeon), summing to 62 s.", "Our DFT code, RPBE single point with band energies, 3 runs (10 atoms, 98 k-points): from 4 s (bands at 41 k-points) to 5 s (bands at 55 k-points) on 4 vCPUs (Intel Xeon), summing to 14 s.", "Together these used 17 vCPU-minutes."]}}